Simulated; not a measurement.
{"formula": "TlMnVF6", "space_group": "C2", "property": "band gap", "method": {"name": "HSE06, without phonons or spin–orbit coupling, but for the values that name the coupling", "program": "dft", "known_error": "In our tests on 44 magnetic insulators of 3d metals, HSE06 missed the measured gap, mostly an edge of absorption, by 0.7 eV on average, and was usually too wide."}, "notes": ["Excitations within a partly filled d shell can absorb light far below this gap.", "That is with the moments along c, and is only an estimate, since a magnet's band edges may be other states in the two methods.", "Coordinates of k are in the reciprocal axes of the conventional cell.", "The remaining notes are on the crystal's structure and ground state.", "The crystal's structure is within 0.1 Å of space group P312.", "r²SCAN+U can choose the wrong magnetic order, or give one to a crystal that really has none.", "With a U, an order of the d orbitals can distort a crystal far more than it really does."], "caution": "The crystal's structure or ground state is in some doubt; see the notes after the results.", "values": {"band_gap_eV": 3.5, "gap_type": "direct", "valence_top_at": "zone-boundary point k = (0, 1, 0.5)", "conduction_bottom_at": "zone-boundary point k = (0, 1, 0.5)", "least_direct_gap_eV": 3.5, "band_gap_with_spin_orbit_eV": 3.49, "sizes_of_the_largest_moments_within_atomic_spheres_μB": {"Mn": 4.28, "V": 1.55}}, "structure": {"cell": {"a": 5.535, "b": 9.509, "c": 5.87, "beta": 90.41}, "sites": [["Tl", "2a", 0, 0, 0], ["Mn", "2b", 0, 0.3304, 0.5], ["V", "2b", 0, 0.6653, 0.5], ["F", "4c", 0.1151, 0.5088, 0.6875], ["F", "4c", 0.1741, 0.7996, 0.6868], ["F", "4c", 0.2052, 0.1797, 0.6836]], "relaxed_in": "r²SCAN+U (U = 1.7 eV on Mn and 1 eV on V)", "starting_structure": "a calculated one from the Alexandria database"}, "ground_state": {"method": "r²SCAN+U", "program": "dft", "energy_above_hull_meV_per_atom": 38, "band_gap_eV": 1.75, "band_gap_with_spin_orbit_eV": 1.74, "magnetic_order": "ferromagnetic", "kind_of_order_is_decided_in_this_method": false}, "notes_on_the_results": {"notes": ["Both edges belong to the majority spin.", "The gap with spin–orbit coupling is HSE06's, less the 0.01 eV that the coupling takes from the gap in r²SCAN+U on this structure.", "The remaining notes are on the crystal's structure and ground state.", "The crystal's relaxation began in space group P312 with 9 atoms in the primitive cell, and didn't keep that symmetry.", "The magnetic order is undecided, since the lowest states are too close to rank with confidence.", "The gap depends on the order: in r²SCAN+U and on the same k-points, another state, with opposed spins and no net moment, has a gap that is 0.08 eV wider."]}, "run_times": {"this_property": ["HSE06 single point with band energies (9 atoms, 48 k-points, bands at 3 k-points, spin-polarised): 60 s on 16 vCPUs (Intel Xeon)."]}}